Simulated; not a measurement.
{"formula": "AgIn0.733Rh0.267O2", "space_group": "R-3m", "property": "random alloy", "of": {"alloy": "AgIn1-xRhxO2", "x": 0.267}, "method": {"name": "r²SCAN on a special quasirandom cell of 120 atoms, at 0 K and without the entropy of mixing; the gap is HSE06's without spin–orbit coupling, self-consistent on one k-point, plus what a dense mesh adds in the end members, and with degenerate band edges averaged", "program": "The DFT code, and icet 4.0 for the arrangement", "known_error": "In our tests on 13 compounds of Ru, Rh or Os without moments, to which it gave under 2.3 eV, HSE06's gap was always wider than the measured one, by 0.35 eV on average; in 15 alloys, mostly of tetrahedral semiconductors, its bowing was 0.2 eV off on average."}, "notes": ["The distances are means over each shared site's 6 nearest atoms.", "Coordinates of k are in the reciprocal axes of the conventional cell."], "structure": {"cell": {"a": 3.228, "c": 18.86}, "sites": [["Ag", "3a", 0, 0, 0], [{"In": 0.733, "Rh": 0.267}, "3b", 0, 0, 0.5], ["O", "6c", 0, 0, 0.1107]], "relaxed_in": "r²SCAN", "starting_structure": "one between the relaxed AgInO2 and AgRhO2, both begun in the structure of AgInO2, which is a measured one from the Crystallography Open Database"}, "values": {"band_gap_eV": 1.71, "band_gap_with_spin_orbit_eV": 1.7, "gap_type": "indirect", "valence_top_at": "zone-boundary point k = (0, 0.5, 1)", "conduction_bottom_at": "Γ", "least_direct_gap_eV": 2.19, "bowing_at_this_x_eV": 1.59, "end_members_gaps_in_this_structure_eV": {"AgInO2": 1.62, "AgRhO2": 2.11}, "mixing_energy_meV_per_atom": 5.1, "interaction_parameter_eV_per_shared_site": 0.104, "formation_energy_eV_per_atom": -1.098, "density_g_per_cm3": 7.36, "volume_Å3_per_atom": 14.18, "volume_above_vegards_law_percent": -0.1, "mean_nearest_neighbour_distances_Å": {"In–O": 2.17, "Rh–O": 2.06}}, "ground_state": {"method": "r²SCAN", "program": "dft", "energy_above_hull_meV_per_atom": 5}, "notes_on_the_results": {"notes": ["The bowing is of the gap from zone-boundary point k = (0, 0.5, 1) to Γ, which is 1.63 eV in AgInO2 and 3.10 in AgRhO2.", "The structure is the supercell's average, in AgInO2's symmetry, and the atoms lie up to 0.15 Å from its sites. A learned potential took the relaxation's first steps, and DFT finished it.", "The formation energy is relative to fcc Ag, tetragonal In, fcc Rh and O₂ molecules."]}, "run_times": {"this_property": ["r²SCAN single point, 12 runs: from 3 s (4 atoms, 196 k-points, spin-polarised) to 11 s (8 atoms, 100 k-points, spin-polarised, light settings) on 4 vCPUs (AMD EPYC), summing to 81 s.", "r²SCAN relaxation, 2 runs (4 atoms): 5 s (432 k-points, 5 steps) and 10 s (256 k-points, 4 steps) on 4 vCPUs (AMD EPYC).", "r²SCAN relaxation (120 atoms, 2×2×2 k-mesh, 4 steps): 2.1 min on 16 vCPUs (AMD EPYC).", "r²SCAN single point with band energies, 6 runs (4 atoms): from 5 s (400 k-points, bands at 33 k-points) to 11 s (400 k-points, bands at 269 k-points) on 4 vCPUs (AMD EPYC), summing to 43 s.", "r²SCAN single point with band energies (120 atoms, 1 k-point, bands at 16 k-points): 1.7 min on 16 vCPUs (AMD EPYC).", "The learned potential PET-MAD, first guess at the structure, which DFT may not use (4 atoms): 14 s on 4 vCPUs (AMD EPYC).", "The learned potential PET-MAD, relaxations of the shaken end members, with the choice of their supercell (120 atoms): 78 s on 4 vCPUs (AMD EPYC).", "HSE06 single point with band energies, 4 runs (4 atoms, bands at 6 k-points): from 11 s (30 k-points) to 20 s (432 k-points) on 16 vCPUs, summing to 61 s.", "icet and the learned potential PET-MAD, search for a special quasirandom structure, and its relaxation to start DFT from (120 atoms): 61 s on 4 vCPUs (AMD EPYC).", "r²SCAN+SOC single point with band energies, 2 runs (4 atoms, 30 k-points, bands at 6 k-points): 7 s each on 4 vCPUs (AMD EPYC).", "HSE06 single point with unfolded bands (120 atoms, 1 k-point, bands at 4 k-points): 34 min on 32 vCPUs (AMD EPYC).", "Together these used 20 vCPU-hours.", "Its runs, timed or not, include those on its pure end members."]}}